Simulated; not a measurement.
{"formula": "Rb2Pt3US6", "space_group": "Fmmm", "property": "relaxed structure and formation energy", "method": {"name": "r²SCAN", "program": "dft", "known_error": "On compounds of Pa to Cm in our tests, with or without rVV10, it missed over 50 measured formation enthalpies by 0.07 to 0.08 eV per atom and 147 volumes by 2.2% on average."}, "notes": ["The values with spin–orbit coupling rest on a further run, with no atom moved and the spins started along c. All the others leave it out. With Pa to Cm we haven't tested the coupling's effect on the formation energy against measurement, and it can differ much between functionals and between programs.", "The hull is built from a list of measured and predicted phases of these elements, in the same method. Most of those were relaxed by a learned potential and then loosely by DFT, which in a few left the potential's cell as it was.", "In our tests the cohesive energies of 22 transition metals missed by 0.4 eV per atom on average, and a compound carries its elements' errors in proportion.", "In our tests the cohesive energies of Th to Cm missed by up to 1 eV per atom.", "A label such as Rb1 counts that element's sites, in the structure's order.", "The formation energy is relative to bcc Rb, fcc Pt, α-U and orthorhombic S₈.", "Our list of phases has no other structure of this formula, so none was compared.", "A partly filled 5f shell has several states in r²SCAN, and a calculation can end in one that is up to 0.1 eV per atom above the lowest, with another gap and another ranking of the magnetic orders.", "The moments on uranium are the spins alone, without the orbital moment, which opposes the spin and is usually as large or larger. The real moments on uranium, and their order, may be quite different, or they may vanish.", "Uranium has no stable isotope, so this crystal is radioactive.", "r²SCAN can choose the wrong magnetic order, or give one to a crystal that really has none."], "caution": "Some of these results are doubtful; see the notes after them.", "values": {"formation_energy_eV_per_atom": -1.167, "energy_above_hull_meV_per_atom": 0, "cohesive_energy_eV_per_atom": 4.64, "band_gap_eV": 0.4, "gap_is_direct": false, "least_direct_gap_eV": 0.5, "density_g_per_cm3": 6.46, "volume_Å3_per_atom": 25.41, "magnetic_order": "ferromagnetic", "kind_of_order_is_decided_in_this_method": false, "net_moment_μB_per_formula_unit": 2.0, "formation_energy_with_spin_orbit_eV_per_atom": -1.154, "band_gap_with_spin_orbit_eV": 0.38, "dimensions_of_bonding": 3, "is_polar": false, "nearest_neighbours_Å": {"Pt–S": 2.35, "U–S": 2.74, "Rb–S": 3.31}, "neighbours": {"Rb1": "8 S at 3.31 Å", "Rb2": "10 S (2 at 3.59, 4 at 3.63 and 4 at 3.92 Å)", "Pt1 and Pt2": "4 S at 2.35 to 2.36 Å, 2 Pt at 3.17 to 3.21 Å and 2 U at 3.31 to 3.34 Å [PtS₄ square, angles 85 to 94°]", "U": "6 S (4 at 2.74 and 2 at 2.77 Å) and 6 Pt (4 at 3.31 and 2 at 3.34 Å) [US₆ trigonal prism]", "S1 and S2": "2 Pt at 2.35 to 2.36 Å (85 to 86° apart), 1 U at 2.74 to 2.77 Å and 3 Rb at 3.31 to 3.92 Å"}, "lowest_mixture_of_other_formulas": [{"formula": "PtS", "space_group": "P4_2/mmc", "share_of_atoms": 0.5, "formation_energy_eV_per_atom": -0.546, "structure_is_from": "the Materials Project"}, {"formula": "Rb2US3", "space_group": "C2/m", "share_of_atoms": 0.5, "formation_energy_eV_per_atom": -1.717, "structure_is_by_analogy": true}], "energy_above_that_mixture_meV_per_atom": -36}, "measured": ["Measured at 100 K: a = 9.755 Å, b = 14.229 Å and c = 16.897 Å (Oh et al., Inorganic Chemistry, 2012; COD 4328812). The relaxed volume is 4.0% larger. In the measured cell, the relaxed fractional coordinates put every atom within 0.10 Å of its measured place.", "Measured: volume 24.43 Å³/atom (100 K, diffraction)."], "structure": {"cell": {"a": 9.819, "b": 14.603, "c": 17.011}, "sites": [["Rb", "8f", 0.25, 0.25, 0.25], ["Rb", "8h", 0, 0.1868, 0], ["Pt", "8g", 0.3265, 0, 0], ["Pt", "16n", 0.1633, 0, 0.1609], ["U", "8i", 0, 0, 0.3333], ["S", "16m", 0, 0.1092, 0.2001], ["S", "32p", 0.1943, 0.1098, 0.3997]], "relaxed_in": "r²SCAN", "before_relaxation": {"source": "a measured one from the Crystallography Open Database", "space_group": "Fmmm", "cell": {"a": 9.755, "b": 14.229, "c": 16.897}, "sites": [["Rb", "8f", 0.25, 0.25, 0.25], ["Rb", "8h", 0, 0.1937, 0], ["Pt", "8g", 0.3278, 0, 0], ["Pt", "16n", 0.1633, 0, 0.1597], ["U", "8i", 0, 0, 0.3327], ["S", "16m", 0, 0.1118, 0.1993], ["S", "32p", 0.1934, 0.1131, 0.3999]]}}, "notes_on_the_results": {"notes": ["DFT reaches this structure both by itself and after a learned potential has taken the relaxation's first steps. No distortion of lower symmetry was looked for, except any that an order of spins or orbitals brings, so the crystal may be unstable against one.", "The lowest orders that were compared lie within 1 meV per magnetic atom of each other, so in this method the crystal would order only below about 10 K, if at all, unless other pairs of spins couple more strongly.", "Through its 4 S, each Pt shares edges with 2 Pt and 2 U. Through its 6 S, U shares edges with 6 Pt. That count leaves out Rb.", "The relaxed crystal is itself among the listed phases, one from the Materials Project, and the Materials Project or the COD lists a sample in its space group.", "The magnetic order is undecided, since the lowest states are too close to rank with confidence.", "The gap depends on the order: in r²SCAN and on the same k-points, another state, with opposed spins and no net moment, has a gap that is 0.06 eV wider.", "The band gap is indirect, from Γ to a point near k = (0.34, 0, 1). Both edges of the gap belong to the majority spin. The least direct gap within one spin lies at a point near k = (0.34, 0, 1). r²SCAN puts the filled 5f levels of uranium too high and the empty ones too low, so the real gap may be much wider than r²SCAN's. Here k is in the reciprocal axes of the conventional cell.", "Spin–orbit coupling changes the gap by at most a third, and on average narrows the direct gaps by under a third of the least one, so the bands are taken not to be inverted by it.", "A run with spin–orbit coupling can settle in several states, so it was started both afresh and from the saved density of a run without the coupling. The start from the density gives the values with the coupling, since it ended 91 meV per uranium atom below the fresh start, which had a gap of 0.09 eV. These starts can't rule out a still lower state. Each run that read the density was on the DFT code, and its time includes a repeat of the run that saved it."]}, "run_times": {"relaxation_and_ground_state": ["r²SCAN single point, 3 runs (24 atoms): from 30 s (32 k-points, light settings) to 73 s (16 k-points, spin-polarised) on 4 vCPUs (AMD EPYC), summing to 2.6 min.", "r²SCAN single point, 18 runs (spin-polarised): from 27 s (24 atoms, 32 k-points, light settings) to 6.2 min (48 atoms, 48 k-points) on 16 vCPUs (AMD EPYC), summing to 29 min.", "r²SCAN relaxation, 3 runs (24 atoms, spin-polarised): from 97 s (16 k-points, 4 steps) to 3.8 min (32 k-points, 8 steps) on 16 vCPUs (AMD EPYC), summing to 8.7 min.", "r²SCAN single point with band energies, 3 runs (24 atoms, spin-polarised): from 94 s (3×3×3 k-mesh, bands at 15 k-points) to 1.7 min (96 k-points, bands at 11 k-points) on 16 vCPUs (AMD EPYC), summing to 4.9 min.", "r²SCAN+SOC single point with band energies, 4 runs (24 atoms, 3×3×3 k-mesh): from 8.6 min (bands at 15 k-points) to 54 min (with a search for the band edges over many further k-points) on 16 vCPUs, summing to 1.9 h.", "Together these used 42 vCPU-hours."]}}